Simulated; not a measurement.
{"series": "A film of a polar (Pca2₁) fluorite-type crystal (111), 6 cation planes thick, at the polar bulk's lattice, between Co(0001) electrodes", "what_changes": "the film", "about": "These values are gathered from the members' own records, and the series may have further members that aren't given here. A pair of members is compared in the methods that have both. The methods disagree on it if two put it in opposite orders, each by more than any stated margin, and it's otherwise too close to tell if one is within that margin. Signs are counted likewise. A percentage is null where the mean size is within the margin. Agreement between methods doesn't show that they're right.", "quantities": [{"quantity": "the electron barrier at the top electrode, with the polarisation pointing towards it, with HSE06's band edges, in eV", "methods_and_checks": ["Each is a shorted, periodic stack at 0 K, relaxed in r²SCAN+rVV10 in VASP from one domain, with interfaces that the learned potential PET-MAD proposed. The other methods are single points on that structure. The electrodes are strained onto the film, by amounts and in cells that can differ between members. An alloy is one ordered arrangement. A stack with an electrode of pure Fe, Co or Ni has collinear spin, and any other has no spin, even if it's magnetic. A barrier is the distance from the Fermi level to the film's band edge, extrapolated to its outermost cations along the straight line of the electrostatic potential at its middle's atoms, whose slope is the field. In a polar (001) fluorite that line is fitted with a tail from each face, which falls to 31% a plane, so its field is the one that the middle would have without the faces' distortions. The values with HSE06's edges are r²SCAN+rVV10's, moved by HSE06's shift of the edge in the film's bulk, so for one bulk their changes are r²SCAN+rVV10's own. These ideal interfaces miss our marks against measured ones, which are rough, oxidised and full of defects. Our 52 barriers with HSE06's edges are a mean of 0.6 eV (28%) off, counting three that we couldn't calculate as wholly wrong, and their changes between electrodes 0.47 eV (94%), with 71% of signs right. In GaN the Fermi level always came out too near the valence band, by up to 1.2 eV. In our own tests, HSE06 in the whole stack differed from its edges alone by a mean of 0.15 eV, and by up to 0.7 (25%). An electrode twice as thick moved two stacks' barriers by up to 0.07 eV (3%), and Quantum ESPRESSO matched VASP's PBEsol barriers to a mean of 0.01 eV (under 1%). Faces of nearly the same energy can have very different barriers, and the search can miss a lower one. Between HfO₂, Hf₀.₅Zr₀.₅O₂ and ZrO₂ on one electrode, beyond the usual shift between those films, 30% of the barriers differed by over 0.25 eV (14% of their mean), and the worst by 2.5 eV, which can reverse the change on switching. So such a difference may come from the face that was found, and not from the film or electrode."], "members": [{"member": "HfO₂", "note": "Its cell has 45 Å², with an electrode strained by up to 4%. It has doubts on a distorted electrode.", "HSE06's edges on r²SCAN+rVV10's line-up": 2.47}, {"member": "Hf₀.₅Zr₀.₅O₂", "note": "Its cell has 45 Å², with an electrode strained by up to 4%.", "HSE06's edges on r²SCAN+rVV10's line-up": 1.96}, {"member": "ZrO₂", "note": "Its cell has 46 Å², with an electrode strained by up to 3%. It has doubts on a distorted electrode.", "HSE06's edges on r²SCAN+rVV10's line-up": 1.84}]}, {"quantity": "the electron barrier at the top electrode, with the polarisation pointing towards it, in eV", "methods_and_checks": ["Each is a shorted, periodic stack at 0 K, relaxed in r²SCAN+rVV10 in VASP from one domain, with interfaces that the learned potential PET-MAD proposed. The other methods are single points on that structure. The electrodes are strained onto the film, by amounts and in cells that can differ between members. An alloy is one ordered arrangement. A stack with an electrode of pure Fe, Co or Ni has collinear spin, and any other has no spin, even if it's magnetic. A barrier is the distance from the Fermi level to the film's band edge, extrapolated to its outermost cations along the straight line of the electrostatic potential at its middle's atoms, whose slope is the field. In a polar (001) fluorite that line is fitted with a tail from each face, which falls to 31% a plane, so its field is the one that the middle would have without the faces' distortions. These ideal interfaces miss our marks against measured ones, which are rough, oxidised and full of defects. Our 52 barriers with HSE06's edges are a mean of 0.6 eV (28%) off, counting three that we couldn't calculate as wholly wrong, and their changes between electrodes 0.47 eV (94%), with 71% of signs right. In GaN the Fermi level always came out too near the valence band, by up to 1.2 eV. In our own tests, HSE06 in the whole stack differed from its edges alone by a mean of 0.15 eV, and by up to 0.7 (25%). An electrode twice as thick moved two stacks' barriers by up to 0.07 eV (3%), and Quantum ESPRESSO matched VASP's PBEsol barriers to a mean of 0.01 eV (under 1%). Faces of nearly the same energy can have very different barriers, and the search can miss a lower one. Between HfO₂, Hf₀.₅Zr₀.₅O₂ and ZrO₂ on one electrode, beyond the usual shift between those films, 30% of the barriers differed by over 0.25 eV (14% of their mean), and the worst by 2.5 eV, which can reverse the change on switching. So such a difference may come from the face that was found, and not from the film or electrode."], "members": [{"member": "HfO₂", "note": "Its cell has 45 Å², with an electrode strained by up to 4%. It has doubts on a distorted electrode.", "r²SCAN+rVV10": 2.04, "PBEsol": 1.81, "LDA": 1.73, "RPBE": 1.93}, {"member": "Hf₀.₅Zr₀.₅O₂", "note": "Its cell has 45 Å², with an electrode strained by up to 4%.", "r²SCAN+rVV10": 1.54, "PBEsol": 1.37, "LDA": 1.34, "RPBE": 1.44}, {"member": "ZrO₂", "note": "Its cell has 46 Å², with an electrode strained by up to 3%. It has doubts on a distorted electrode.", "r²SCAN+rVV10": 1.43, "PBEsol": 1.23, "LDA": 1.2, "RPBE": 1.29}], "agreement": {"margin": 0.05, "all methods": {"on_each_member's_sign": {"agree": 3, "disagree": 0}, "on_each_pair's_order": {"agree": 3, "disagree": 0}}, "PBEsol against r²SCAN+rVV10": {"on_each_member's_sign": {"agree": 3, "disagree": 0}, "on_each_pair's_order": {"agree": 3, "disagree": 0}, "mean_difference": -0.2, "mean_absolute_difference_as_percent_of_the_mean_size": 12.0, "mean_absolute_difference_in_changes_between_members_as_percent_of_their_mean_size": 9.8}, "LDA against r²SCAN+rVV10": {"on_each_member's_sign": {"agree": 3, "disagree": 0}, "on_each_pair's_order": {"agree": 3, "disagree": 0}, "mean_difference": -0.247, "mean_absolute_difference_as_percent_of_the_mean_size": 14.8, "mean_absolute_difference_in_changes_between_members_as_percent_of_their_mean_size": 18.0}, "RPBE against r²SCAN+rVV10": {"on_each_member's_sign": {"agree": 3, "disagree": 0}, "on_each_pair's_order": {"agree": 3, "disagree": 0}, "mean_difference": -0.117, "mean_absolute_difference_as_percent_of_the_mean_size": 7.0, "mean_absolute_difference_in_changes_between_members_as_percent_of_their_mean_size": 6.6}}}, {"quantity": "the electron barrier at the top electrode, with the polarisation pointing away from it, with HSE06's band edges, in eV", "methods_and_checks": ["Each is a shorted, periodic stack at 0 K, relaxed in r²SCAN+rVV10 in VASP from one domain, with interfaces that the learned potential PET-MAD proposed. The other methods are single points on that structure. The electrodes are strained onto the film, by amounts and in cells that can differ between members. An alloy is one ordered arrangement. A stack with an electrode of pure Fe, Co or Ni has collinear spin, and any other has no spin, even if it's magnetic. A barrier is the distance from the Fermi level to the film's band edge, extrapolated to its outermost cations along the straight line of the electrostatic potential at its middle's atoms, whose slope is the field. In a polar (001) fluorite that line is fitted with a tail from each face, which falls to 31% a plane, so its field is the one that the middle would have without the faces' distortions. The values with HSE06's edges are r²SCAN+rVV10's, moved by HSE06's shift of the edge in the film's bulk, so for one bulk their changes are r²SCAN+rVV10's own. These ideal interfaces miss our marks against measured ones, which are rough, oxidised and full of defects. Our 52 barriers with HSE06's edges are a mean of 0.6 eV (28%) off, counting three that we couldn't calculate as wholly wrong, and their changes between electrodes 0.47 eV (94%), with 71% of signs right. In GaN the Fermi level always came out too near the valence band, by up to 1.2 eV. In our own tests, HSE06 in the whole stack differed from its edges alone by a mean of 0.15 eV, and by up to 0.7 (25%). An electrode twice as thick moved two stacks' barriers by up to 0.07 eV (3%), and Quantum ESPRESSO matched VASP's PBEsol barriers to a mean of 0.01 eV (under 1%). Faces of nearly the same energy can have very different barriers, and the search can miss a lower one. Between HfO₂, Hf₀.₅Zr₀.₅O₂ and ZrO₂ on one electrode, beyond the usual shift between those films, 30% of the barriers differed by over 0.25 eV (14% of their mean), and the worst by 2.5 eV, which can reverse the change on switching. So such a difference may come from the face that was found, and not from the film or electrode."], "members": [{"member": "HfO₂", "note": "Its cell has 45 Å², with an electrode strained by up to 4%. It has doubts on a distorted electrode.", "HSE06's edges on r²SCAN+rVV10's line-up": 2.33}, {"member": "Hf₀.₅Zr₀.₅O₂", "note": "Its cell has 45 Å², with an electrode strained by up to 4%.", "HSE06's edges on r²SCAN+rVV10's line-up": 1.97}, {"member": "ZrO₂", "note": "Its cell has 46 Å², with an electrode strained by up to 3%. It has doubts on a distorted electrode.", "HSE06's edges on r²SCAN+rVV10's line-up": 1.79}]}, {"quantity": "the electron barrier at the top electrode, with the polarisation pointing away from it, in eV", "methods_and_checks": ["Each is a shorted, periodic stack at 0 K, relaxed in r²SCAN+rVV10 in VASP from one domain, with interfaces that the learned potential PET-MAD proposed. The other methods are single points on that structure. The electrodes are strained onto the film, by amounts and in cells that can differ between members. An alloy is one ordered arrangement. A stack with an electrode of pure Fe, Co or Ni has collinear spin, and any other has no spin, even if it's magnetic. A barrier is the distance from the Fermi level to the film's band edge, extrapolated to its outermost cations along the straight line of the electrostatic potential at its middle's atoms, whose slope is the field. In a polar (001) fluorite that line is fitted with a tail from each face, which falls to 31% a plane, so its field is the one that the middle would have without the faces' distortions. These ideal interfaces miss our marks against measured ones, which are rough, oxidised and full of defects. Our 52 barriers with HSE06's edges are a mean of 0.6 eV (28%) off, counting three that we couldn't calculate as wholly wrong, and their changes between electrodes 0.47 eV (94%), with 71% of signs right. In GaN the Fermi level always came out too near the valence band, by up to 1.2 eV. In our own tests, HSE06 in the whole stack differed from its edges alone by a mean of 0.15 eV, and by up to 0.7 (25%). An electrode twice as thick moved two stacks' barriers by up to 0.07 eV (3%), and Quantum ESPRESSO matched VASP's PBEsol barriers to a mean of 0.01 eV (under 1%). Faces of nearly the same energy can have very different barriers, and the search can miss a lower one. Between HfO₂, Hf₀.₅Zr₀.₅O₂ and ZrO₂ on one electrode, beyond the usual shift between those films, 30% of the barriers differed by over 0.25 eV (14% of their mean), and the worst by 2.5 eV, which can reverse the change on switching. So such a difference may come from the face that was found, and not from the film or electrode."], "members": [{"member": "HfO₂", "note": "Its cell has 45 Å², with an electrode strained by up to 4%. It has doubts on a distorted electrode.", "r²SCAN+rVV10": 1.91, "PBEsol": 1.71, "LDA": 1.65, "RPBE": 1.82}, {"member": "Hf₀.₅Zr₀.₅O₂", "note": "Its cell has 45 Å², with an electrode strained by up to 4%.", "r²SCAN+rVV10": 1.55, "PBEsol": 1.38, "LDA": 1.36, "RPBE": 1.45}, {"member": "ZrO₂", "note": "Its cell has 46 Å², with an electrode strained by up to 3%. It has doubts on a distorted electrode.", "r²SCAN+rVV10": 1.38, "PBEsol": 1.21, "LDA": 1.19, "RPBE": 1.25}], "agreement": {"margin": 0.05, "all methods": {"on_each_member's_sign": {"agree": 3, "disagree": 0}, "on_each_pair's_order": {"agree": 3, "disagree": 0}}, "PBEsol against r²SCAN+rVV10": {"on_each_member's_sign": {"agree": 3, "disagree": 0}, "on_each_pair's_order": {"agree": 3, "disagree": 0}, "mean_difference": -0.18, "mean_absolute_difference_as_percent_of_the_mean_size": 11.2, "mean_absolute_difference_in_changes_between_members_as_percent_of_their_mean_size": 5.7}, "LDA against r²SCAN+rVV10": {"on_each_member's_sign": {"agree": 3, "disagree": 0}, "on_each_pair's_order": {"agree": 3, "disagree": 0}, "mean_difference": -0.213, "mean_absolute_difference_as_percent_of_the_mean_size": 13.2, "mean_absolute_difference_in_changes_between_members_as_percent_of_their_mean_size": 13.2}, "RPBE against r²SCAN+rVV10": {"on_each_member's_sign": {"agree": 3, "disagree": 0}, "on_each_pair's_order": {"agree": 3, "disagree": 0}, "mean_difference": -0.107, "mean_absolute_difference_as_percent_of_the_mean_size": 6.6, "mean_absolute_difference_in_changes_between_members_as_percent_of_their_mean_size": 7.5}}}, {"quantity": "the upward polarisation in the film's middle, as a share of the bulk's at the same strain, after relaxing from the upward state", "methods_and_checks": ["Each is a shorted, periodic stack at 0 K, relaxed in r²SCAN+rVV10 in VASP from one domain, with interfaces that the learned potential PET-MAD proposed. The other methods are single points on that structure. The electrodes are strained onto the film, by amounts and in cells that can differ between members. An alloy is one ordered arrangement. A stack with an electrode of pure Fe, Co or Ni has collinear spin, and any other has no spin, even if it's magnetic. The barriers' changes on switching also miss our mark. Eight are a mean of 0.7 eV (130%) from measured ones, which is worse than guessing no change. SrRuO₃'s screening length on BaTiO₃ is 2.1 and 3.4 times two measured ones. An electrode twice as thick moved two stacks' changes by 0.05 eV (14 and 10%). Faces of nearly the same energy can have very different barriers, and the search can miss a lower one. Between HfO₂, Hf₀.₅Zr₀.₅O₂ and ZrO₂ on one electrode, beyond the usual shift between those films, 30% of the barriers differed by over 0.25 eV (14% of their mean), and the worst by 2.5 eV, which can reverse the change on switching. So such a difference may come from the face that was found, and not from the film or electrode."], "members": [{"member": "HfO₂", "note": "Its cell has 45 Å², with an electrode strained by up to 4%. It has doubts on a distorted electrode.", "r²SCAN+rVV10": 1.05}, {"member": "Hf₀.₅Zr₀.₅O₂", "note": "Its cell has 45 Å², with an electrode strained by up to 4%.", "r²SCAN+rVV10": 0.99}, {"member": "ZrO₂", "note": "Its cell has 46 Å², with an electrode strained by up to 3%. It has doubts on a distorted electrode.", "r²SCAN+rVV10": 1.01}]}, {"quantity": "the top electrode's electron barrier with the polarisation pointing away from it, less that with it pointing towards it, in eV", "methods_and_checks": ["Each is a shorted, periodic stack at 0 K, relaxed in r²SCAN+rVV10 in VASP from one domain, with interfaces that the learned potential PET-MAD proposed. The other methods are single points on that structure. The electrodes are strained onto the film, by amounts and in cells that can differ between members. An alloy is one ordered arrangement. A stack with an electrode of pure Fe, Co or Ni has collinear spin, and any other has no spin, even if it's magnetic. A barrier is the distance from the Fermi level to the film's band edge, extrapolated to its outermost cations along the straight line of the electrostatic potential at its middle's atoms, whose slope is the field. In a polar (001) fluorite that line is fitted with a tail from each face, which falls to 31% a plane, so its field is the one that the middle would have without the faces' distortions. A cubic electrode on a perovskite starts from one registry in both polarities, and otherwise each polarity has its own lowest interfaces. A change in their bonding can outweigh the imperfect screening, and reverse the sign. The barriers' changes on switching also miss our mark. Eight are a mean of 0.7 eV (130%) from measured ones, which is worse than guessing no change. SrRuO₃'s screening length on BaTiO₃ is 2.1 and 3.4 times two measured ones. An electrode twice as thick moved two stacks' changes by 0.05 eV (14 and 10%). Faces of nearly the same energy can have very different barriers, and the search can miss a lower one. Between HfO₂, Hf₀.₅Zr₀.₅O₂ and ZrO₂ on one electrode, beyond the usual shift between those films, 30% of the barriers differed by over 0.25 eV (14% of their mean), and the worst by 2.5 eV, which can reverse the change on switching. So such a difference may come from the face that was found, and not from the film or electrode."], "members": [{"member": "HfO₂", "note": "Its cell has 45 Å², with an electrode strained by up to 4%. It has doubts on a distorted electrode.", "r²SCAN+rVV10": -0.13, "PBEsol": -0.09, "LDA": -0.08, "RPBE": -0.11}, {"member": "Hf₀.₅Zr₀.₅O₂", "note": "Its cell has 45 Å², with an electrode strained by up to 4%.", "r²SCAN+rVV10": 0.01, "PBEsol": 0.01, "LDA": 0.02, "RPBE": 0.01}, {"member": "ZrO₂", "note": "Its cell has 46 Å², with an electrode strained by up to 3%. It has doubts on a distorted electrode.", "r²SCAN+rVV10": -0.06, "PBEsol": -0.02, "LDA": -0.02, "RPBE": -0.04}], "agreement": {"margin": 0.05, "all methods": {"on_each_member's_sign": {"agree": 1, "disagree": 0, "too_close_to_tell": 2}, "on_each_pair's_order": {"agree": 2, "disagree": 0, "too_close_to_tell": 1}}, "PBEsol against r²SCAN+rVV10": {"on_each_member's_sign": {"agree": 1, "disagree": 0, "too_close_to_tell": 2}, "on_each_pair's_order": {"agree": 2, "disagree": 0, "too_close_to_tell": 1}, "mean_difference": 0.0267, "mean_absolute_difference_as_percent_of_the_mean_size": 40.0, "mean_absolute_difference_in_changes_between_members_as_percent_of_their_mean_size": 28.6}, "LDA against r²SCAN+rVV10": {"on_each_member's_sign": {"agree": 1, "disagree": 0, "too_close_to_tell": 2}, "on_each_pair's_order": {"agree": 2, "disagree": 0, "too_close_to_tell": 1}, "mean_difference": 0.0333, "mean_absolute_difference_as_percent_of_the_mean_size": 50.0, "mean_absolute_difference_in_changes_between_members_as_percent_of_their_mean_size": 28.6}, "RPBE against r²SCAN+rVV10": {"on_each_member's_sign": {"agree": 1, "disagree": 0, "too_close_to_tell": 2}, "on_each_pair's_order": {"agree": 2, "disagree": 0, "too_close_to_tell": 1}, "mean_difference": 0.0133, "mean_absolute_difference_as_percent_of_the_mean_size": 20.0, "mean_absolute_difference_in_changes_between_members_as_percent_of_their_mean_size": 14.3}}}, {"quantity": "the top electrode's effective screening length, in Å", "methods_and_checks": ["Each is a shorted, periodic stack at 0 K, relaxed in r²SCAN+rVV10 in VASP from one domain, with interfaces that the learned potential PET-MAD proposed. The other methods are single points on that structure. The electrodes are strained onto the film, by amounts and in cells that can differ between members. An alloy is one ordered arrangement. A stack with an electrode of pure Fe, Co or Ni has collinear spin, and any other has no spin, even if it's magnetic. A barrier is the distance from the Fermi level to the film's band edge, extrapolated to its outermost cations along the straight line of the electrostatic potential at its middle's atoms, whose slope is the field. In a polar (001) fluorite that line is fitted with a tail from each face, which falls to 31% a plane, so its field is the one that the middle would have without the faces' distortions. The effective screening length is ε₀ times the barrier's change on switching, over the displacement field's. A cubic electrode on a perovskite starts from one registry in both polarities, and otherwise each polarity has its own lowest interfaces. A change in their bonding can outweigh the imperfect screening, and reverse the sign. The barriers' changes on switching also miss our mark. Eight are a mean of 0.7 eV (130%) from measured ones, which is worse than guessing no change. SrRuO₃'s screening length on BaTiO₃ is 2.1 and 3.4 times two measured ones. An electrode twice as thick moved two stacks' changes by 0.05 eV (14 and 10%). Faces of nearly the same energy can have very different barriers, and the search can miss a lower one. Between HfO₂, Hf₀.₅Zr₀.₅O₂ and ZrO₂ on one electrode, beyond the usual shift between those films, 30% of the barriers differed by over 0.25 eV (14% of their mean), and the worst by 2.5 eV, which can reverse the change on switching. So such a difference may come from the face that was found, and not from the film or electrode."], "members": [{"member": "HfO₂", "note": "Its cell has 45 Å², with an electrode strained by up to 4%. It has doubts on a distorted electrode.", "r²SCAN+rVV10": -0.017}, {"member": "Hf₀.₅Zr₀.₅O₂", "note": "Its cell has 45 Å², with an electrode strained by up to 4%.", "r²SCAN+rVV10": 0.002}, {"member": "ZrO₂", "note": "Its cell has 46 Å², with an electrode strained by up to 3%. It has doubts on a distorted electrode.", "r²SCAN+rVV10": -0.008}]}, {"quantity": "the field along the polarisation, in MV/cm", "methods_and_checks": ["Each is a shorted, periodic stack at 0 K, relaxed in r²SCAN+rVV10 in VASP from one domain, with interfaces that the learned potential PET-MAD proposed. The other methods are single points on that structure. The electrodes are strained onto the film, by amounts and in cells that can differ between members. An alloy is one ordered arrangement. A stack with an electrode of pure Fe, Co or Ni has collinear spin, and any other has no spin, even if it's magnetic. A barrier is the distance from the Fermi level to the film's band edge, extrapolated to its outermost cations along the straight line of the electrostatic potential at its middle's atoms, whose slope is the field. In a polar (001) fluorite that line is fitted with a tail from each face, which falls to 31% a plane, so its field is the one that the middle would have without the faces' distortions. A cubic electrode on a perovskite starts from one registry in both polarities, and otherwise each polarity has its own lowest interfaces. A change in their bonding can outweigh the imperfect screening, and reverse the sign. The barriers' changes on switching also miss our mark. Eight are a mean of 0.7 eV (130%) from measured ones, which is worse than guessing no change. SrRuO₃'s screening length on BaTiO₃ is 2.1 and 3.4 times two measured ones. An electrode twice as thick moved two stacks' changes by 0.05 eV (14 and 10%). Faces of nearly the same energy can have very different barriers, and the search can miss a lower one. Between HfO₂, Hf₀.₅Zr₀.₅O₂ and ZrO₂ on one electrode, beyond the usual shift between those films, 30% of the barriers differed by over 0.25 eV (14% of their mean), and the worst by 2.5 eV, which can reverse the change on switching. So such a difference may come from the face that was found, and not from the film or electrode."], "members": [{"member": "HfO₂", "note": "Its cell has 45 Å², with an electrode strained by up to 4%. It has doubts on a distorted electrode.", "r²SCAN+rVV10": 0.89, "PBEsol": 0.65, "LDA": 0.57, "RPBE": 0.74}, {"member": "Hf₀.₅Zr₀.₅O₂", "note": "Its cell has 45 Å², with an electrode strained by up to 4%.", "r²SCAN+rVV10": -0.1, "PBEsol": -0.06, "LDA": -0.14, "RPBE": -0.05}, {"member": "ZrO₂", "note": "Its cell has 46 Å², with an electrode strained by up to 3%. It has doubts on a distorted electrode.", "r²SCAN+rVV10": 0.38, "PBEsol": 0.15, "LDA": 0.1, "RPBE": 0.25}], "agreement": {"margin": 0.3, "all methods": {"on_each_member's_sign": {"agree": 1, "disagree": 0, "too_close_to_tell": 2}, "on_each_pair's_order": {"agree": 2, "disagree": 0, "too_close_to_tell": 1}}, "PBEsol against r²SCAN+rVV10": {"on_each_member's_sign": {"agree": 1, "disagree": 0, "too_close_to_tell": 2}, "on_each_pair's_order": {"agree": 2, "disagree": 0, "too_close_to_tell": 1}, "mean_difference": -0.143, "mean_absolute_difference_as_percent_of_the_mean_size": 37.2, "mean_absolute_difference_in_changes_between_members_as_percent_of_their_mean_size": 28.3}, "LDA against r²SCAN+rVV10": {"on_each_member's_sign": {"agree": 1, "disagree": 0, "too_close_to_tell": 2}, "on_each_pair's_order": {"agree": 2, "disagree": 0, "too_close_to_tell": 1}, "mean_difference": -0.213, "mean_absolute_difference_as_percent_of_the_mean_size": 46.7, "mean_absolute_difference_in_changes_between_members_as_percent_of_their_mean_size": 28.3}, "RPBE against r²SCAN+rVV10": {"on_each_member's_sign": {"agree": 1, "disagree": 0, "too_close_to_tell": 2}, "on_each_pair's_order": {"agree": 2, "disagree": 0, "too_close_to_tell": 1}, "mean_difference": -0.0767, "mean_absolute_difference_as_percent_of_the_mean_size": 24.1, "mean_absolute_difference_in_changes_between_members_as_percent_of_their_mean_size": 20.2}}}]}